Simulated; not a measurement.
{"formula": "La5Sn3S", "space_group": "P6_3/mcm", "property": "relaxed structure and formation energy", "method": {"name": "r²SCAN", "program": "dft", "known_error": "On alloys and other crystals with few anions or none in our tests, it missed measured formation enthalpies by 0.05 eV per atom and volumes by 1.5% on average. Its competing phases and elements may have used any of our builds. Put on one zero, their energies agreed within 0.13 meV per atom in nine of ten, but about one magnetic run in fifty ended in another state."}, "notes": ["A learned potential took the relaxation's first steps, and DFT finished it. No distortion of lower symmetry was looked for, except any that an order of spins or orbitals brings, so the crystal may be unstable against one.", "The values with spin–orbit coupling rest on a further run, with no atom moved and the spins started along c. All the others leave it out.", "The hull is built from a list of measured and predicted phases of these elements, in the same method. Most of those were relaxed by a learned potential and then loosely by DFT, which in a few left the potential's cell as it was.", "The states at the Fermi level are averaged over about 0.1 eV.", "A label such as La1 counts that element's sites, in the structure's order.", "The formation energy is relative to double hcp La, grey Sn and orthorhombic S₈.", "Our list of phases has no other structure of this formula, so none was compared."], "caution": "Some of these results are doubtful; see the notes after them.", "structure": {"cell": {"a": 9.593, "c": 7.131}, "sites": [["La", "4d", "1/3", "2/3", 0], ["La", "6g", 0.2452, 0, 0.25], ["Sn", "6g", 0.6042, 0, 0.25], ["S", "2b", 0, 0, 0]], "relaxed_in": "r²SCAN", "before_relaxation": {"source": "a guess, made by putting other elements into another crystal's structure, and relaxing or resizing it with learned potentials", "space_group": "P6_3/mcm", "cell": {"a": 9.591, "c": 7.06}, "sites": [["La", "4d", "1/3", "2/3", 0], ["La", "6g", 0.2451, 0, 0.25], ["Sn", "6g", 0.6012, 0, 0.25], ["S", "2b", 0, 0, 0]]}}, "values": {"formation_energy_eV_per_atom": -1.285, "energy_above_hull_meV_per_atom": 0, "cohesive_energy_eV_per_atom": 4.88, "band_gap_eV": 0.0, "states_at_fermi_level_per_eV_per_atom": 0.49, "unenhanced_sommerfeld_coefficient_mJ_per_K2_per_mol_of_atoms": 1.15, "density_g_per_cm3": 6.33, "volume_Å3_per_atom": 31.57, "magnetic_order": "ferromagnetic", "kind_of_order_is_decided_in_this_method": true, "net_moment_μB_per_formula_unit": 0.89, "formation_energy_with_spin_orbit_eV_per_atom": -1.288, "band_gap_with_spin_orbit_eV": 0.0, "states_at_fermi_level_with_spin_orbit_per_eV_per_atom": 0.5, "dimensions_of_bonding": 3, "is_polar": false, "nearest_neighbours_Å": {"La–S": 2.95, "La–Sn": 3.32}, "neighbours": {"La1": "6 Sn at 3.44 Å and 8 La (2 at 3.57 and 6 at 4.10 Å)", "La2": "2 S at 2.95 Å (74° apart), 5 Sn (2 at 3.32, 1 at 3.44 and 2 at 3.85 Å) and 6 La (2 at 4.07 and 4 at 4.10 Å)", "Sn": "9 La (2 at 3.32, 5 at 3.44 and 2 at 3.85 Å)", "S": "6 La at 2.95 Å [SLa₆ octahedron]"}, "lowest_mixture_of_other_formulas": [{"formula": "La4Sn3", "space_group": "I-43d", "share_of_atoms": 0.778, "formation_energy_eV_per_atom": -0.931, "structure_is_by_analogy": true}, {"formula": "LaS", "space_group": "Fm-3m", "share_of_atoms": 0.222, "formation_energy_eV_per_atom": -2.435, "structure_is_from": "the Materials Project"}], "energy_above_that_mixture_meV_per_atom": -20}, "notes_on_the_results": {"notes": ["The relaxed crystal is itself among the listed phases, one built by analogy with a form of La₅Pb₃S.", "DFT often gives a metal weak moments that the real one lacks, so this one's may not be real."]}, "run_times": {"relaxation_and_ground_state": ["The learned potential PET-MAD, first guess at the structure, which DFT may not use (18 atoms): 11 s on 4 vCPUs (Intel Xeon).", "r²SCAN single point, 2 runs (18 atoms): 18 s (96 k-points, light settings) and 43 s (36 k-points, spin-polarised) on 4 vCPUs (AMD EPYC).", "r²SCAN single point, 15 runs: from 16 s (18 atoms, 189 k-points) to 69 s (36 atoms, 48 k-points, spin-polarised, light settings) on 16 vCPUs (AMD EPYC), summing to 10 min.", "r²SCAN relaxation, 2 runs (18 atoms, 96 k-points): 16 s (4 steps) and 52 s (spin-polarised, 5 steps) on 16 vCPUs (AMD EPYC).", "r²SCAN single point with band energies (18 atoms, 189 k-points, bands at 64 k-points, spin-polarised): 66 s on 16 vCPUs (AMD EPYC).", "r²SCAN single point with density of states (18 atoms, 36 k-points, 288-point k-mesh for the density of states, spin-polarised): 27 s on 16 vCPUs (AMD EPYC).", "r²SCAN+SOC single point with density of states (18 atoms, 36 k-points, 288-point k-mesh for the density of states): 89 s on 16 vCPUs (AMD EPYC).", "Together these used 4.0 vCPU-hours."]}}